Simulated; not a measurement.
{"formula": "Pt4GaSi", "space_group": "P4/mmm", "property": "electric field gradients and quadrupole couplings", "method": {"name": "r²SCAN", "program": "dft", "known_error": "These runs use's own PAW data, which differ from the ground state's."}, "notes": ["The gradients are for atoms at rest. Vzz is the tensor's principal value of largest size. A coupling is the size of eQVzz/h, for the isotope's tabulated quadrupole moment Q (Stone, IAEA, INDC(NDS)-0833, 2021).", "Spin–orbit coupling is left out, which can move the gradients at and beside Pt. In our tests it moved some heavy elements' by next to nothing, and Bi's in Bi₂Se₃ by over half.", "We haven't compared a gradient at Pt with measurement, so the known error doesn't cover it."], "caution": "Some of these results are doubtful; see the notes after them.", "values": {"sites": {"Pt": {"Vzz_1e21_V_per_m2": -1.79, "asymmetry": 0.28, "Vzz_axis": "at right angles to c"}, "Ga": {"Vzz_1e21_V_per_m2": 0.17, "asymmetry": 0.0, "isotope": "69Ga", "quadrupole_coupling_size_MHz": 0.712, "highest_NQR_line_MHz": 0.356}, "Si": {"Vzz_1e21_V_per_m2": -0.16, "asymmetry": 0.0}}}, "structure": {"cell": {"a": 4.055, "c": 5.778}, "sites": [["Pt", "4i", 0, 0.5, 0.258], ["Ga", "1a", 0, 0, 0], ["Si", "1d", 0.5, 0.5, 0.5]], "relaxed_in": "r²SCAN", "starting_structure": "a guess, made by putting other elements into another crystal's structure, and relaxing or resizing it with learned potentials"}, "ground_state": {"method": "r²SCAN", "program": "dft", "energy_above_hull_meV_per_atom": 0, "magnetic_order": "none"}, "notes_on_the_results": {"notes": ["At Pt, a coarser mesh of k-points changes the gradient by 6%.", "By Löwdin's projections in the DFT code, Pt's d orbitals hold 9.01 electrons, and dxy + dx²−y² − (dxz + dyz)/2 − dz² is −0.04, with z along the axis of Vzz. These counts move charge from anions to cations, so they compare only between sites with like neighbours, and to about 0.03 electron. A positive imbalance makes Vzz more positive, but uneven p orbitals, which aren't counted, often outweigh it.", "The gradient at Pt is what is left of large parts that cancel.", "At Ga and Si, a coarser mesh of k-points may change the gradient by up to a quarter, or by 0.04 × 10²¹ V/m² where it is small."]}, "run_times": {"this_property": ["r²SCAN single point with electric field gradients (6 atoms, 3,920 k-points): 1.9 min on 4 vCPUs (Intel Xeon).", "r²SCAN single point with electric field gradients on a coarser k-mesh as a check (6 atoms, 1,936 k-points): 19 s on 4 vCPUs (Intel Xeon).", "r²SCAN single point (6 atoms, 864 k-points): 8 s on 4 vCPUs (AMD EPYC).", "Together these used 9.5 vCPU-minutes."]}}